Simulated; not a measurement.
{"formula": "ScFe2Pt9", "space_group": "P4/mmm", "property": "electric field gradients and quadrupole couplings", "method": {"name": "r²SCAN", "program": "dft", "known_error": "These runs use the DFT code's usual PAW data, as the ground state did."}, "notes": ["The gradients are for atoms at rest. Vzz is the tensor's principal value of largest size. A coupling is the size of eQVzz/h, for the isotope's tabulated quadrupole moment Q (Stone, IAEA, INDC(NDS)-0833, 2021). A site's number counts its element's sites in the structure's order.", "Spin–orbit coupling is left out, which can move the gradients at and beside Pt. In our tests it moved some heavy elements' by next to nothing, and Bi's in Bi₂Se₃ by over half.", "The gradients are those of the magnetic state, whose order, uneven filling of the orbitals or slight distortion can give a site a gradient or an asymmetry that the structure's symmetry forbids. Where it makes a site's atoms differ, the largest is given. An NQR line leaves out the hyperfine field of that order, which would split it.", "The remaining notes are on the crystal's structure and ground state.", "r²SCAN puts the magnetic metals Cr, Fe and Co too low in energy beside many of their compounds, so one that has been made can seem unstable, most of all where that element is among its competing phases.", "A non-collinear magnetic order, of which none was calculated, may be lower.", "r²SCAN can give a metal moments that are too large, or that the real one lacks, and can choose the wrong order."], "caution": "Some of these results are doubtful; see the notes after them.", "values": {"sites": {"Sc": {"Vzz_1e21_V_per_m2": 0.06, "asymmetry": 0.0, "isotope": "45Sc", "quadrupole_coupling_size_MHz": 0.331, "highest_NQR_line_MHz": 0.071}, "Fe": {"Vzz_1e21_V_per_m2": 0.42, "asymmetry": 0.0}, "Pt1": {"Vzz_1e21_V_per_m2": -12.3, "asymmetry": 0.0, "Vzz_axis": "along c"}, "Pt2": {"Vzz_1e21_V_per_m2": -4.15, "asymmetry": 0.2, "Vzz_axis": "at right angles to c"}, "Pt3": {"Vzz_1e21_V_per_m2": -3.0, "asymmetry": 0.0, "Vzz_axis": "along c"}, "Pt4": {"Vzz_1e21_V_per_m2": -6.14, "asymmetry": 0.0, "Vzz_axis": "at right angles to c"}}}, "structure": {"cell": {"a": 3.929, "c": 11.688}, "sites": [["Sc", "1a", 0, 0, 0], ["Fe", "2g", 0, 0, 0.3382], ["Pt", "1c", 0.5, 0.5, 0], ["Pt", "2e", 0, 0.5, 0.5], ["Pt", "2h", 0.5, 0.5, 0.3363], ["Pt", "4i", 0, 0.5, 0.1736]], "relaxed_in": "r²SCAN", "starting_structure": "a calculated one from the Alexandria database"}, "ground_state": {"method": "r²SCAN", "program": "dft", "energy_above_hull_meV_per_atom": 3, "magnetic_order": "antiferromagnetic"}, "notes_on_the_results": {"notes": ["At Pt2, a coarser mesh of k-points changes the gradient by 5%.", "By Löwdin's projections in the DFT code, Pt1's d orbitals hold 8.99 electrons, and dxy + dx²−y² − (dxz + dyz)/2 − dz² is +0.07, with z along the axis of Vzz; Pt2's d orbitals hold 9.00 electrons, and dxy + dx²−y² − (dxz + dyz)/2 − dz² is +0.07, with z along the axis of Vzz; Pt4's d orbitals hold 8.99 electrons, and dxy + dx²−y² − (dxz + dyz)/2 − dz² is +0.07, with z along the axis of Vzz. These counts move charge from anions to cations, so they compare only between sites with like neighbours, and to about 0.03 electron. A positive imbalance makes Vzz more positive, but uneven p orbitals, which aren't counted, often outweigh it.", "The gradient at Pt1, Pt2, Pt3 and Pt4 is what is left of large parts that cancel.", "At Sc and Fe, a coarser mesh of k-points may change the gradient by up to a quarter, or by 0.04 × 10²¹ V/m² where it is small.", "We haven't compared a gradient at Pt1, Pt2, Pt3 and Pt4 with measurement, so the known error doesn't cover it."]}, "run_times": {"this_property": ["r²SCAN single point with electric field gradients (24 atoms, 512 k-points, spin-polarised): 4.2 min on 16 vCPUs (Intel Xeon).", "r²SCAN single point with electric field gradients on a coarser k-mesh as a check (24 atoms, 324 k-points, spin-polarised): 1.8 min on 16 vCPUs (Intel Xeon).", "r²SCAN single point (24 atoms, 400 k-points, spin-polarised): 2.1 min on 16 vCPUs (AMD EPYC).", "Together these used 2.2 vCPU-hours."]}}